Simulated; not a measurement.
{"series": "A molecule breaks one of its bonds on a bare surface (the surface: a free monolayer of h-BN)", "what_changes": "the etchant", "about": "These values are gathered from the members' own records, and the series may have further members that aren't given here. A pair of members is compared in the methods that have both. The methods disagree on it if two put it in opposite orders, each by more than any stated margin, and it's otherwise too close to tell if one is within that margin. Signs are counted likewise. A percentage is null where the mean size is within the margin. Agreement between methods doesn't show that they're right.", "quantities": [{"quantity": "the barrier from the lowest earlier minimum on the surface to the saddle, in eV", "methods_and_checks": ["Plane-wave PAW DFT on slabs in VASP 6.6.1, with no zero-point terms. A learned potential proposed the structures, r²SCAN+rVV10 converged them, and any other method is a single point on those. This sort of step hasn't been checked against measurements. Where 17 saddles from the same search were set against experiments, mostly for small molecules on silicon and metals, r²SCAN+rVV10's energy from the gas was off by 0.38 eV on average (70% of their mean size), and too low in 16. These checks, and any counts of repeated searches, are from calculations in our DFT code, another code. The quickest 26 of 28 steps that were searched afresh in both codes had the same sort of outcome, though in one a search found only a part of the path. Their r²SCAN+rVV10 barriers and other energies differed by a mean 0.018 eV (under 2%), and by at most 0.05 eV but for two reaction energies (0.13 and 0.28 eV), whose searches probably found different products. The other 2 weren't compared. RPBE has no dispersion term, so can put a state that dispersion binds, as it does a large adsorbed molecule, far too high. The methods' agreement is therefore also counted without it."], "members": [{"member": "ClF₃", "note": "Its own record lists a doubt.", "r²SCAN+rVV10": 0.74, "HSE06-D3(BJ)": 1.17, "rev-vdW-DF2": 0.56, "RPBE": 0.63}, {"member": "F₂", "note": "Its own record lists a doubt. Its path leads to F (near the surface, with no covalent bond to it) + F (on 1 B), in a form 1.59 eV above the lowest product found in r²SCAN+rVV10. The barrier to that one wasn't calculated.", "r²SCAN+rVV10": 0.21, "HSE06-D3(BJ)": 0.35, "rev-vdW-DF2": 0.18, "RPBE": 0.26}], "agreement": {"margin": 0.03, "all methods but RPBE": {"on_each_member's_sign": {"agree": 2, "disagree": 0}, "on_each_pair's_order": {"agree": 1, "disagree": 0}}, "all methods": {"on_each_member's_sign": {"agree": 2, "disagree": 0}, "on_each_pair's_order": {"agree": 1, "disagree": 0}}, "HSE06-D3(BJ) against r²SCAN+rVV10": {"on_each_member's_sign": {"agree": 2, "disagree": 0}, "on_each_pair's_order": {"agree": 1, "disagree": 0}, "mean_difference": 0.285, "mean_absolute_difference_as_percent_of_the_mean_size": 60.0, "mean_absolute_difference_in_changes_between_members_as_percent_of_their_mean_size": 54.7}, "rev-vdW-DF2 against r²SCAN+rVV10": {"on_each_member's_sign": {"agree": 2, "disagree": 0}, "on_each_pair's_order": {"agree": 1, "disagree": 0}, "mean_difference": -0.105, "mean_absolute_difference_as_percent_of_the_mean_size": 22.1, "mean_absolute_difference_in_changes_between_members_as_percent_of_their_mean_size": 28.3}, "RPBE against r²SCAN+rVV10": {"on_each_member's_sign": {"agree": 2, "disagree": 0}, "on_each_pair's_order": {"agree": 1, "disagree": 0}, "mean_difference": -0.03, "mean_absolute_difference_as_percent_of_the_mean_size": 16.8, "mean_absolute_difference_in_changes_between_members_as_percent_of_their_mean_size": 30.2}}}, {"quantity": "the largest rise on the whole way from the reactants to the products, any desorption included, in eV", "methods_and_checks": ["Plane-wave PAW DFT on slabs in VASP 6.6.1, with no zero-point terms. A learned potential proposed the structures, r²SCAN+rVV10 converged them, and any other method is a single point on those. This sort of step hasn't been checked against measurements. Where 17 saddles from the same search were set against experiments, mostly for small molecules on silicon and metals, r²SCAN+rVV10's energy from the gas was off by 0.38 eV on average (70% of their mean size), and too low in 16. These checks, and any counts of repeated searches, are from calculations in our DFT code, another code. The quickest 26 of 28 steps that were searched afresh in both codes had the same sort of outcome, though in one a search found only a part of the path. Their r²SCAN+rVV10 barriers and other energies differed by a mean 0.018 eV (under 2%), and by at most 0.05 eV but for two reaction energies (0.13 and 0.28 eV), whose searches probably found different products. The other 2 weren't compared. RPBE has no dispersion term, so can put a state that dispersion binds, as it does a large adsorbed molecule, far too high. The methods' agreement is therefore also counted without it."], "members": [{"member": "ClF₃", "note": "Its own record lists a doubt.", "r²SCAN+rVV10": 0.74, "HSE06-D3(BJ)": 1.17, "rev-vdW-DF2": 0.56, "RPBE": 0.71}, {"member": "F₂", "note": "Its own record lists a doubt. Its path leads to F (near the surface, with no covalent bond to it) + F (on 1 B), in a form 1.59 eV above the lowest product found in r²SCAN+rVV10. The barrier to that one wasn't calculated.", "r²SCAN+rVV10": 0.21, "HSE06-D3(BJ)": 0.45, "rev-vdW-DF2": 0.18, "RPBE": 0.26}], "agreement": {"margin": 0.03, "all methods but RPBE": {"on_each_member's_sign": {"agree": 2, "disagree": 0}, "on_each_pair's_order": {"agree": 1, "disagree": 0}}, "all methods": {"on_each_member's_sign": {"agree": 2, "disagree": 0}, "on_each_pair's_order": {"agree": 1, "disagree": 0}}, "HSE06-D3(BJ) against r²SCAN+rVV10": {"on_each_member's_sign": {"agree": 2, "disagree": 0}, "on_each_pair's_order": {"agree": 1, "disagree": 0}, "mean_difference": 0.335, "mean_absolute_difference_as_percent_of_the_mean_size": 70.5, "mean_absolute_difference_in_changes_between_members_as_percent_of_their_mean_size": 35.8}, "rev-vdW-DF2 against r²SCAN+rVV10": {"on_each_member's_sign": {"agree": 2, "disagree": 0}, "on_each_pair's_order": {"agree": 1, "disagree": 0}, "mean_difference": -0.105, "mean_absolute_difference_as_percent_of_the_mean_size": 22.1, "mean_absolute_difference_in_changes_between_members_as_percent_of_their_mean_size": 28.3}, "RPBE against r²SCAN+rVV10": {"on_each_member's_sign": {"agree": 2, "disagree": 0}, "on_each_pair's_order": {"agree": 1, "disagree": 0}, "mean_difference": 0.01, "mean_absolute_difference_as_percent_of_the_mean_size": 8.4, "mean_absolute_difference_in_changes_between_members_as_percent_of_their_mean_size": 15.1}}}, {"quantity": "the saddle's energy from the gas, in eV", "methods_and_checks": ["Plane-wave PAW DFT on slabs in VASP 6.6.1, with no zero-point terms. A learned potential proposed the structures, r²SCAN+rVV10 converged them, and any other method is a single point on those. This sort of step hasn't been checked against measurements. Where 17 saddles from the same search were set against experiments, mostly for small molecules on silicon and metals, r²SCAN+rVV10's energy from the gas was off by 0.38 eV on average (70% of their mean size), and too low in 16. These checks, and any counts of repeated searches, are from calculations in our DFT code, another code. The quickest 26 of 28 steps that were searched afresh in both codes had the same sort of outcome, though in one a search found only a part of the path. Their r²SCAN+rVV10 barriers and other energies differed by a mean 0.018 eV (under 2%), and by at most 0.05 eV but for two reaction energies (0.13 and 0.28 eV), whose searches probably found different products. The other 2 weren't compared. RPBE has no dispersion term, so can put a state that dispersion binds, as it does a large adsorbed molecule, far too high. The methods' agreement is therefore also counted without it."], "members": [{"member": "ClF₃", "note": "Its own record lists a doubt.", "r²SCAN+rVV10": 0.32, "HSE06-D3(BJ)": 0.94, "rev-vdW-DF2": 0.12, "RPBE": 0.71}, {"member": "F₂", "note": "Its own record lists a doubt. Its path leads to F (near the surface, with no covalent bond to it) + F (on 1 B), in a form 1.59 eV above the lowest product found in r²SCAN+rVV10. The barrier to that one wasn't calculated.", "r²SCAN+rVV10": -0.07, "HSE06-D3(BJ)": 0.45, "rev-vdW-DF2": -0.2, "RPBE": 0.14}], "agreement": {"margin": 0.03, "all methods but RPBE": {"on_each_member's_sign": {"agree": 1, "disagree": 1}, "on_each_pair's_order": {"agree": 1, "disagree": 0}}, "all methods": {"on_each_member's_sign": {"agree": 1, "disagree": 1}, "on_each_pair's_order": {"agree": 1, "disagree": 0}}, "HSE06-D3(BJ) against r²SCAN+rVV10": {"on_each_member's_sign": {"agree": 1, "disagree": 1}, "on_each_pair's_order": {"agree": 1, "disagree": 0}, "mean_difference": 0.57, "mean_absolute_difference_as_percent_of_the_mean_size": 292.3, "mean_absolute_difference_in_changes_between_members_as_percent_of_their_mean_size": 25.6}, "rev-vdW-DF2 against r²SCAN+rVV10": {"on_each_member's_sign": {"agree": 2, "disagree": 0}, "on_each_pair's_order": {"agree": 1, "disagree": 0}, "mean_difference": -0.165, "mean_absolute_difference_as_percent_of_the_mean_size": 84.6, "mean_absolute_difference_in_changes_between_members_as_percent_of_their_mean_size": 17.9}, "RPBE against r²SCAN+rVV10": {"on_each_member's_sign": {"agree": 1, "disagree": 1}, "on_each_pair's_order": {"agree": 1, "disagree": 0}, "mean_difference": 0.3, "mean_absolute_difference_as_percent_of_the_mean_size": 153.8, "mean_absolute_difference_in_changes_between_members_as_percent_of_their_mean_size": 46.2}}}, {"quantity": "the adsorption energy, in eV", "methods_and_checks": ["Plane-wave PAW DFT on slabs in VASP 6.6.1, with no zero-point terms. A learned potential proposed the structures, r²SCAN+rVV10 converged them, and any other method is a single point on those. This sort of step hasn't been checked against measurements. Where 17 saddles from the same search were set against experiments, mostly for small molecules on silicon and metals, r²SCAN+rVV10's energy from the gas was off by 0.38 eV on average (70% of their mean size), and too low in 16. These checks, and any counts of repeated searches, are from calculations in our DFT code, another code. The quickest 26 of 28 steps that were searched afresh in both codes had the same sort of outcome, though in one a search found only a part of the path. Their r²SCAN+rVV10 barriers and other energies differed by a mean 0.018 eV (under 2%), and by at most 0.05 eV but for two reaction energies (0.13 and 0.28 eV), whose searches probably found different products. The other 2 weren't compared. RPBE has no dispersion term, so can put a state that dispersion binds, as it does a large adsorbed molecule, far too high. The methods' agreement is therefore also counted without it."], "members": [{"member": "ClF₃", "note": "Its own record lists a doubt.", "r²SCAN+rVV10": -0.42, "HSE06-D3(BJ)": -0.22, "rev-vdW-DF2": -0.44, "RPBE": 0.08}, {"member": "F₂", "note": "Its own record lists a doubt.", "r²SCAN+rVV10": -0.29, "HSE06-D3(BJ)": 0.09, "rev-vdW-DF2": -0.38, "RPBE": -0.12}], "agreement": {"margin": 0.03, "all methods but RPBE": {"on_each_member's_sign": {"agree": 1, "disagree": 1}, "on_each_pair's_order": {"agree": 1, "disagree": 0}}, "all methods": {"on_each_member's_sign": {"agree": 0, "disagree": 2}, "on_each_pair's_order": {"agree": 0, "disagree": 1}}, "HSE06-D3(BJ) against r²SCAN+rVV10": {"on_each_member's_sign": {"agree": 1, "disagree": 1}, "on_each_pair's_order": {"agree": 1, "disagree": 0}, "mean_difference": 0.29, "mean_absolute_difference_as_percent_of_the_mean_size": 81.7, "mean_absolute_difference_in_changes_between_members_as_percent_of_their_mean_size": 138.5}, "rev-vdW-DF2 against r²SCAN+rVV10": {"on_each_member's_sign": {"agree": 2, "disagree": 0}, "on_each_pair's_order": {"agree": 1, "disagree": 0}, "mean_difference": -0.055, "mean_absolute_difference_as_percent_of_the_mean_size": 15.5, "mean_absolute_difference_in_changes_between_members_as_percent_of_their_mean_size": 53.8}, "RPBE against r²SCAN+rVV10": {"on_each_member's_sign": {"agree": 1, "disagree": 1}, "on_each_pair's_order": {"agree": 0, "disagree": 1}, "mean_difference": 0.335, "mean_absolute_difference_as_percent_of_the_mean_size": 94.4, "mean_absolute_difference_in_changes_between_members_as_percent_of_their_mean_size": 253.8}}}, {"quantity": "the reaction energy, in eV", "methods_and_checks": ["Plane-wave PAW DFT on slabs in VASP 6.6.1, with no zero-point terms. A learned potential proposed the structures, r²SCAN+rVV10 converged them, and any other method is a single point on those. This sort of step hasn't been checked against measurements. Where 17 saddles from the same search were set against experiments, mostly for small molecules on silicon and metals, r²SCAN+rVV10's energy from the gas was off by 0.38 eV on average (70% of their mean size), and too low in 16. These checks, and any counts of repeated searches, are from calculations in our DFT code, another code. The quickest 26 of 28 steps that were searched afresh in both codes had the same sort of outcome, though in one a search found only a part of the path. Their r²SCAN+rVV10 barriers and other energies differed by a mean 0.018 eV (under 2%), and by at most 0.05 eV but for two reaction energies (0.13 and 0.28 eV), whose searches probably found different products. The other 2 weren't compared. RPBE has no dispersion term, so can put a state that dispersion binds, as it does a large adsorbed molecule, far too high. The methods' agreement is therefore also counted without it. A member's note names its product. In a plain one just one of the gas's bonds has parted, no halogen has taken the site of one of the surface's anions, and no two of those have bonded. A product that has reacted further can lie far lower, and so doesn't compare with plain ones."], "members": [{"member": "ClF₃", "note": "Its own record lists a doubt. Its path ends as ClF₂ (near the surface, with no covalent bond to it) + F (on 1 B), where the ClF₂ is held as an anion, with a Bader charge of -0.4. The product's fragments have taken electrons from the slab's valence band, which all but closes its gap. Semilocal DFT tends to spread such holes out, and so probably puts this product too low.", "r²SCAN+rVV10": -0.1, "HSE06-D3(BJ)": 0.67, "rev-vdW-DF2": -0.25, "RPBE": 0.37}, {"member": "F₂", "note": "Its own record lists a doubt. Its path ends as F (near the surface, with no covalent bond to it) + F (on 1 B). It's to the lowest product found, which is at another bond or site than the path. The path's own is -0.39 eV in r²SCAN+rVV10. The lowest product found is 2 F (each on 1 B), which leaves two unpaired electrons on the surface's anions.", "r²SCAN+rVV10": -1.98, "HSE06-D3(BJ)": -1.43, "rev-vdW-DF2": -1.91, "RPBE": -1.49}], "agreement": {"margin": 0.03, "all methods but RPBE": {"on_each_member's_sign": {"agree": 1, "disagree": 1}, "on_each_pair's_order": {"agree": 1, "disagree": 0}}, "all methods": {"on_each_member's_sign": {"agree": 1, "disagree": 1}, "on_each_pair's_order": {"agree": 1, "disagree": 0}}, "HSE06-D3(BJ) against r²SCAN+rVV10": {"on_each_member's_sign": {"agree": 1, "disagree": 1}, "on_each_pair's_order": {"agree": 1, "disagree": 0}, "mean_difference": 0.66, "mean_absolute_difference_as_percent_of_the_mean_size": 63.5, "mean_absolute_difference_in_changes_between_members_as_percent_of_their_mean_size": 11.7}, "rev-vdW-DF2 against r²SCAN+rVV10": {"on_each_member's_sign": {"agree": 2, "disagree": 0}, "on_each_pair's_order": {"agree": 1, "disagree": 0}, "mean_difference": -0.04, "mean_absolute_difference_as_percent_of_the_mean_size": 10.6, "mean_absolute_difference_in_changes_between_members_as_percent_of_their_mean_size": 11.7}, "RPBE against r²SCAN+rVV10": {"on_each_member's_sign": {"agree": 1, "disagree": 1}, "on_each_pair's_order": {"agree": 1, "disagree": 0}, "mean_difference": 0.48, "mean_absolute_difference_as_percent_of_the_mean_size": 46.2, "mean_absolute_difference_in_changes_between_members_as_percent_of_their_mean_size": 1.1}}}]}